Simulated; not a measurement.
{"formula": "TeI", "space_group": "P-1", "property": "electric field gradients and quadrupole couplings", "method": {"name": "r²SCAN+rVV10", "program": "dft", "known_error": "In our tests on 74 crystals, 83 quadrupole couplings of various elements lay typically 10% from the measured ones, and within 25% four times in five, though small ones can be far off."}, "notes": ["The gradients are for atoms at rest. Vzz is the tensor's principal value of largest size. A coupling is the size of eQVzz/h, for the isotope's tabulated quadrupole moment Q (Stone, IAEA, INDC(NDS)-0833, 2021). A site's number counts its element's sites in the structure's order.", "Spin–orbit coupling is left out, which can move the gradients at and beside Te and I. In our tests it moved some heavy elements' by next to nothing, and Bi's in Bi₂Se₃ by over half.", "The remaining notes are on the crystal's structure and ground state.", "A real form can lie above another if it is made at high pressure or temperature. DFT can also misrank two forms, as r²SCAN puts rutile above anatase, and hcp Co above bcc."], "caution": "Some of these results are doubtful; see the notes after them.", "values": {"sites": {"Te1": {"Vzz_1e21_V_per_m2": -105, "asymmetry": 0.11}, "Te2": {"Vzz_1e21_V_per_m2": -112, "asymmetry": 0.06}, "Te3": {"Vzz_1e21_V_per_m2": 45.6, "asymmetry": 0.54}, "Te4": {"Vzz_1e21_V_per_m2": 43.9, "asymmetry": 0.37}, "I1": {"Vzz_1e21_V_per_m2": 100, "asymmetry": 0.05, "Vzz_axis": "towards a neighbouring Te", "isotope": "127I", "quadrupole_coupling_size_MHz": 1664, "highest_NQR_line_MHz": 499}, "I2": {"Vzz_1e21_V_per_m2": 103, "asymmetry": 0.05, "Vzz_axis": "along c (towards a neighbouring Te)", "isotope": "127I", "quadrupole_coupling_size_MHz": 1711, "highest_NQR_line_MHz": 513}, "I3": {"Vzz_1e21_V_per_m2": 17.4, "asymmetry": 0.97, "isotope": "127I", "quadrupole_coupling_size_MHz": 289, "highest_NQR_line_MHz": 76.9}, "I4": {"Vzz_1e21_V_per_m2": 22.2, "asymmetry": 0.78, "Vzz_axis": "towards a neighbouring Te", "isotope": "127I", "quadrupole_coupling_size_MHz": 370, "highest_NQR_line_MHz": 101}}}, "structure": {"cell": {"a": 8.083, "b": 8.213, "c": 9.993, "alpha": 89.74, "beta": 103.31, "gamma": 104.44}, "sites": [["Te", "2i", 0.003, 0.4851, 0.1989], ["Te", "2i", 0.0053, 0.0093, 0.1954], ["Te", "2i", 0.2641, 0.8126, 0.8122], ["Te", "2i", 0.2715, 0.3175, 0.2886], ["I", "2i", 0.2891, 0.8185, 0.5405], ["I", "2i", 0.2896, 0.3198, 0.5682], ["I", "2i", 0.2971, 0.3121, 0.9309], ["I", "2i", 0.3017, 0.8386, 0.1742]], "relaxed_in": "r²SCAN+rVV10", "starting_structure": "a measured one from the Crystallography Open Database"}, "ground_state": {"method": "r²SCAN+rVV10", "program": "dft", "energy_above_hull_meV_per_atom": 8, "magnetic_order": "none"}, "notes_on_the_results": {"notes": ["By Löwdin's projections, I1's p orbital along the axis of Vzz holds 1.26 electrons, and the two across it 1.94 each on average; I2's p orbital along the axis of Vzz holds 1.24 electrons, and the two across it 1.94 each on average; I4's p orbital along the axis of Vzz holds 1.65 electrons, and the two across it 1.81 each on average. These counts move charge from anions to cations, so they compare only between sites with like neighbours, and to about 0.03 electron. In our tests such counts followed large changes of a gradient, but not always those of about 10%.", "Where the asymmetry is near 1, Vzz's sign and axis say little.", "The remaining notes are on the crystal's structure and ground state.", "Another structure of this formula, a measured one (COD 1527659) in space group C2/m, lies 8 meV per atom below the crystal.", "At its size, the gap in r²SCAN+rVV10 is typically 20 to 40% too narrow, by our tests, and can be under half the real one."]}, "run_times": {"this_property": ["r²SCAN+rVV10 single point with electric field gradients (16 atoms, 75 k-points): 24 s on 16 vCPUs (AMD EPYC).", "r²SCAN+rVV10 single point (16 atoms, 75 k-points): 28 s on 16 vCPUs (AMD EPYC).", "Together these used 14 vCPU-minutes."]}}